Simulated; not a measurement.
{"formula": "ZnGaAlSe4", "space_group": "I-4", "property": "electronic permittivity and Born charges", "method": {"name": "HSE06 perturbation theory, with the ions held, on the structure from r²SCAN", "program": "dft", "known_error": "In our tests of HSE06 on 19 crystals without moments, the electronic permittivity was typically 2% from the measured one, and at worst 35% too low."}, "notes": ["The indices and the reflectance, at normal incidence, hold well below the gap and above the vibrations, and the polarisability is by Clausius and Mossotti's relation. A single permittivity is a mean over directions, and the single index and the reflectance follow from the mean electronic permittivity. The principal indices are listed lowest first, and the birefringence is their spread.", "Tensors have x along a and y in the plane of a and b, and a Born tensor is that of the atom at its site's listed position, with a row for each direction of the field.", "The structure's stability wasn't tested in HSE06.", "The remaining notes are on the crystal's structure and ground state.", "The gap in r²SCAN is typically 20 to 30% too narrow, by our tests."], "caution": "Some of these results are doubtful; see the notes after them.", "structure": {"cell": {"a": 5.566, "c": 10.94}, "sites": [["Zn", "2a", 0, 0, 0], ["Ga", "2c", 0, 0.5, 0.25], ["Al", "2b", 0, 0, 0.5], ["Se", "8g", 0.2362, 0.2539, 0.6309]], "relaxed_in": "r²SCAN", "starting_structure": "a calculated one from the Open Quantum Materials Database"}, "values": {"electronic_permittivity": 5.92, "refractive_index": 2.43, "principal_refractive_indices": [2.424, 2.424, 2.453], "birefringence": 0.029, "reflectance_below_the_gap": 0.174, "electronic_polarisability_Å3_per_formula_unit": 25.1, "electronic_permittivity_tensor": [[5.88, 0, 0], [0, 5.88, 0], [0, 0, 6.02]], "born_charges_e": [{"site": "Zn", "mean": 2.08, "tensor": [[2.19, -0.36, 0], [0.36, 2.19, 0], [0, 0, 1.86]]}, {"site": "Ga", "mean": 2.63, "tensor": [[2.39, -0.05, 0], [0.05, 2.39, 0], [0, 0, 3.09]]}, {"site": "Al", "mean": 2.51, "tensor": [[2.56, 0.64, 0], [-0.64, 2.56, 0], [0, 0, 2.41]]}, {"site": "Se", "mean": -1.8, "tensor": [[-1.88, -0.45, -0.53], [-0.33, -1.69, 0.34], [-0.41, 0.3, -1.84]]}]}, "ground_state": {"method": "r²SCAN", "program": "dft", "energy_above_hull_meV_per_atom": 1, "magnetic_order": "none"}, "notes_on_the_results": {"notes": ["Those differ slightly, which adds to the error of any difference between the runs, and can by itself fail a check.", "The field's k-mesh was a little too coarse. So HSE06's response is corrected by two thirds of the change that r²SCAN shows from that mesh to a converged one, since HSE06's electronic permittivity changed by about that share in our tests. Uncorrected, the mean electronic permittivity is 5.73."]}, "run_times": {"this_property": ["HSE06 single point (7 atoms, 32 k-points): 13 s on 16 vCPUs (AMD EPYC).", "HSE06 DFPT permittivity and Born charges with their ground state (7 atoms, 32 k-points): 6.4 min on 16 vCPUs (AMD EPYC).", "r²SCAN DFPT permittivity and Born charges with their ground state (7 atoms, 32 k-points): 85 s on 4 vCPUs (AMD EPYC).", "r²SCAN DFPT permittivity and Born charges with their ground state (7 atoms, 5×5×5 k-mesh, further k-points of its own for the field's response): 11 s on 16 vCPUs (AMD EPYC).", "Together these used 1.9 vCPU-hours."]}}